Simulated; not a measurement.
{"formula": "Ta2Nb3W2", "space_group": "C2/m", "property": "orbital make-up of the electronic states", "method": {"name": "r²SCAN, with Löwdin's projections of the states", "program": "our DFT code", "known_error": "In our tests on 61 crystals, our DFT code and VASP agreed within 0.05 eV on a centre and 1 point on a share nine times in ten, but another choice of orbitals often changes a share by 10 to 60% of itself, and typically moves a centre by 0.1 eV, or by 0.3 for an early metal's d and 0.7 for a metal's p."}, "notes": ["Our DFT code projects the states on free atoms' orbitals, made orthogonal by Löwdin's method, and our own script averages over energy, so counts and shares are approximate.", "A shell's centre is the mean energy of the middle 80% of its filled states, over all its element's atoms, and its marks are the means around their 10% and 90% points. Its count includes its share of the bonds, so a formally empty shell has one too.", "Energies are from the Fermi level, and states are counted down to −17 eV. A shell may have gaps between its marks, so its centre is a mean and needn't be a level. Weight in a distant band can pull a mark far out, and the centre too.", "Densities of states are of both spins, and are converged to about 5%, except beside narrow peaks and in dips. Those at the Fermi level are averaged over about 0.1 eV, so beside a steep edge they take in its tail.", "The rest of the states lies in shells that aren't named, such as most elements' outer s, or in no orbital, as between the atoms. Most metals' empty p shells aren't projected on, so their neighbours' counts and shares take in part of that weight.", "These states are calculated without spin–orbit coupling, which would split Ta 5d and W 5d."], "values": {"filled_shells": {"Ta 5d": {"electrons_per_atom": 3.9, "centre_eV": -1.92, "lower_mark_eV": -3.9, "upper_mark_eV": -0.4}, "Nb 4d": {"electrons_per_atom": 4.3, "centre_eV": -1.85, "lower_mark_eV": -3.9, "upper_mark_eV": -0.4}, "W 5d": {"electrons_per_atom": 5.0, "centre_eV": -2.04, "lower_mark_eV": -3.9, "upper_mark_eV": -0.5}}, "states_at_the_fermi_level_per_eV_per_atom": 1.0, "mean_states_per_eV_per_atom_in_ranges_from_the_fermi_level": {"−1.5 to 0 eV": 1.29, "−0.3 to 0 eV": 1.17, "0 to 0.3 eV": 0.8, "0 to 1.5 eV": 0.5}, "shares_at_the_fermi_level_percent": {"Nb 4d": 40, "Ta 5d": 27, "W 5d": 19, "the rest": 14}, "states_at_the_fermi_level_per_eV_per_atom_of_its_element": {"Ta 5d": 0.94, "Nb 4d": 0.94, "W 5d": 0.65}}, "structure": {"cell": {"a": 9.808, "b": 4.579, "c": 5.429, "beta": 95.99}, "sites": [["Ta", "4i", 0.4246, 0, 0.712], ["Nb", "2a", 0, 0, 0], ["Nb", "4i", 0.2838, 0, 0.1541], ["W", "4i", 0.1389, 0, 0.572]], "relaxed_in": "r²SCAN", "starting_structure": "a calculated one from the Alexandria database"}, "ground_state": {"method": "r²SCAN", "program": "our DFT code", "energy_above_hull_meV_per_atom": 24, "magnetic_order": "none"}, "notes_on_the_results": {"notes": ["Within 1.5 eV of the Fermi level the density of states, per eV and atom and averaged over about 0.1 eV, is highest (1.46) at −0.75 eV. It stays above half of that from −2.18 to +0.18 eV, which reaches beyond those 1.5 eV. Within 1.5 eV of the Fermi level it is lowest (0.38) at +1.10 eV."]}, "run_times": {"this_property": ["Our DFT code, r²SCAN single point with density of states (7 atoms, 567 k-points, 3,072-point k-mesh for the density of states): 31 s on 16 vCPUs (AMD EPYC)."]}}